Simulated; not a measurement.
{"formula": "Rb2CuMnS4", "space_group": "Fddd", "property": "orbital make-up of the electronic states", "method": {"name": "r²SCAN+rVV10, with Löwdin's projections of the states", "program": "our DFT code", "known_error": "In our tests on 61 crystals, our DFT code and VASP agreed within 0.05 eV on a centre and 1 point on a share nine times in ten, but another choice of orbitals often changes a share by 10 to 60% of itself, and typically moves a centre by 0.1 eV, or by 0.3 for an early metal's d and 0.7 for a metal's p."}, "notes": ["Our DFT code projects the states on free atoms' orbitals, made orthogonal by Löwdin's method, and our own script averages over energy, so counts and shares are approximate.", "A shell's centre is the mean energy of the middle 80% of its filled states, over all its element's atoms, and its marks are the means around their 10% and 90% points. Its count includes its share of the bonds, so a formally empty shell has one too.", "Energies are from the valence-band top, and states are counted down to −12 eV, or −17 for Rb 4p and S 3p. A shell may have gaps between its marks, so its centre is a mean and needn't be a level. Weight in a distant band can pull a mark far out, and the centre too.", "The shares of the highest filled and the lowest empty state are means over any states that are degenerate with them. Those within 0.3 eV can differ, since a flatter band nearby can outweigh that state.", "The rest of the states lies in shells that aren't named, such as most elements' outer s, or in no orbital, as between the atoms. Most metals' empty p shells aren't projected on, so their neighbours' counts and shares take in part of that weight.", "These states are calculated without spin–orbit coupling, which would split Rb 4p.", "The remaining notes are on the crystal's structure and ground state.", "r²SCAN+rVV10 can choose the wrong magnetic order, or give one to a crystal that really has none."], "caution": "The crystal's structure or ground state is in some doubt; see the notes after the results.", "structure": {"origin_choice": 2, "cell": {"a": 5.483, "b": 12.918, "c": 22.981}, "sites": [["Rb", "16g", 0.125, 0.125, 0.3027], ["Cu", "8a", 0.125, 0.125, 0.125], ["Mn", "8b", 0.125, 0.125, 0.625], ["S", "32h", 0.106, 0.2808, 0.8221]], "relaxed_in": "r²SCAN+rVV10", "starting_structure": "a calculated one from the Alexandria database"}, "values": {"filled_shells": {"Rb 4p": {"electrons_per_atom": 6.0, "centre_eV": -11.01, "lower_mark_eV": -11.2, "upper_mark_eV": -10.9}, "Cu 3d": {"electrons_per_atom": 9.5, "centre_eV": -2.79, "lower_mark_eV": -4.2, "upper_mark_eV": -1.0}, "Mn 3d": {"electrons_per_atom": 5.4, "centre_eV": -3.35, "lower_mark_eV": -4.7, "upper_mark_eV": -1.1}, "S 3p": {"electrons_per_atom": 4.8, "centre_eV": -2.98, "lower_mark_eV": -4.7, "upper_mark_eV": -0.8}}, "shares_within_0.3_eV_of_the_valence_band_top_percent": {"S 3p": 65, "Cu 3d": 19, "Mn 3d": 12, "the rest": 3}, "shares_within_0.3_eV_of_the_conduction_band_bottom_percent": {"S 3p": 49, "Mn 3d": 36, "Cu 3d": 5, "the rest": 10}, "shares_of_the_highest_filled_state_percent": {"S 3p": 67, "Cu 3d": 17, "Mn 3d": 15, "the rest": 2}, "shares_of_the_lowest_empty_state_percent": {"S 3p": 44, "Mn 3d": 35, "Cu 3d": 6, "the rest": 15}, "other_spins_edge_below_the_valence_band_top_eV": 0.19, "other_spins_edge_above_the_conduction_band_bottom_eV": 1.02, "top_and_bottom_have_opposite_spins": false}, "ground_state": {"method": "r²SCAN+rVV10", "program": "our DFT code", "energy_above_hull_meV_per_atom": 37, "magnetic_order": "ferromagnetic"}, "notes_on_the_results": {"notes": ["The highest energy at which Rb 4p holds most of the states is −10.80 eV, and the next band begins 5.00 eV above that.", "The remaining notes are on the crystal's structure and ground state.", "Calculated moments can open a gap as narrow as this crystal's in one that is really a metal, as r²SCAN's do in TaSe₂, though a real gap may also be wider."]}, "run_times": {"this_property": ["Our DFT code, r²SCAN+rVV10 single point with density of states (16 atoms, 6×6×6 k-mesh, 11×11×11 k-mesh for the density of states, spin-polarised): 3.8 min on 16 vCPUs (Intel Xeon)."]}}